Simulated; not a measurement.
{"title": "an adsorbed ReO taking O from the terrace, and leaving as ReO₂, on Re(0001) with 1 O on the cell's terrace", "sort": "a metal adatom's uptake of a ligand, and its desorption", "process": "chemical etching, by neutral molecules or atoms in a vacuum, with no ions, light or solvent", "equation": "*ReO + *O → ReO₂(g)", "notation": "A star marks an atom or group that is bound to the metal, and (g) one molecule in the gas. The adatom is written with every ligand that touches it, whether or not that also touches the terrace.", "surface": "Re(0001), with one Re adatom as *ReO, and 1 further O on the terrace in each cell (1.0 per nm²). A learned potential relaxed 240 arrangements, and DFT 3 of the lowest that have just those ligands on the adatom, a further O near it and a whole terrace. The lowest that kept those ligands and the terrace in DFT began the search for paths. But the energies count from a form that r²SCAN+rVV10 puts about 0.12 eV lower. It came from a later check, which compared the minima that DFT had already met with any new ones that a learned potential proposed and DFT relaxed, with the further O at any distance. Another may be lower still.", "series": [{"series": "A metal's adatom takes a ligand from the terrace and desorbs (the element that it takes: O; the atoms of that element that it already has: 1; its other ligands, which are O atoms: 0; the atoms of that element on the cell's terrace: 1)", "what_changes": "the metal and its face", "here": "Re on Re(0001)"}, {"series": "A metal's adatom takes a ligand from the terrace and desorbs (the metal and its face: Re on Re(0001); the atoms of that element that it already has: 1; its other ligands, which are O atoms: 0; the atoms of that element on the cell's terrace: 1)", "what_changes": "the element that it takes", "here": "O"}, {"series": "A metal's adatom takes a ligand from the terrace and desorbs (the metal and its face: Re on Re(0001); the element that it takes: O; its other ligands, which are O atoms: 0; the atoms of that element on the cell's terrace: 1)", "what_changes": "the atoms of that element that it already has", "here": 1}, {"series": "A metal's adatom takes a ligand from the terrace and desorbs (the metal and its face: Re on Re(0001); the element that it takes: O; the atoms of that element that it already has: 1; its other ligands, which are O atoms: 0)", "what_changes": "the atoms of that element on the cell's terrace", "here": 1}], "method": {"slab": "The slab was cut from the bulk crystal, with 4 atomic layers. The lowest 2 are held at the bulk's places. For this record DFT relaxed all but the 32 held atoms of the slab's 67 (Re₆₅O₂), in a periodic cell of 11.01 by 11.01 Å at 120° (1.05 nm²) that is 22.5 Å high.", "dft": "Plane-wave PAW DFT, with a cutoff of 540 eV (around which the plane waves fade out), a 3×3 mesh of k-points centred on Γ, Gaussian smearing of 0.2 eV and a dipole correction. Each gas is one molecule in a box, at the same cutoff. Structures were converged on r²SCAN+rVV10's own forces, to 0.03 eV/Å unless a doubt says otherwise, by our optimiser, in which a learned potential only chooses the next point. Each energy is then a single point with a search for lower electronic states, magnetic ones included. The values in rev-vdW-DF2 and RPBE are such single points on r²SCAN+rVV10's structures, and not those methods' own minima or saddles. RPBE has no dispersion term, so can put a state that dispersion binds, as it does a large adsorbed molecule, far too high.", "search": "Paths were searched with the potential PET-MAD (PET-MAD-S 1.6, learned from r²SCAN without spin), with D3(BJ) added. From 2 choices of reacting atoms it relaxed 94 poses with the bonds half made, tried to climb from 3 of them to saddles, and drove the bonds from 10 other starts, and found 12 paths, repeats included. The choices were of these sorts: with O pulled along the terrace; with O pulled off the terrace. 4 of the lowest paths were then tried in DFT. The record gives the lowest, preferring those without side reactions. Each saddle has a negative curvature in DFT, and was followed down on both sides. A lower path, or another reaction altogether, may exist. Beside those counts, a second search from 21 new starts, with another learned potential, offered DFT one further path. A further search with the first potential set a terrace's O down all around the group, and pulled it in from 2 places where it came to rest. That gave no path, or none that looked clearly better, for DFT to follow. The path leaves out a move of over 1 Å on the terrace. So a learned potential tried 265 hops, turns and uptakes, in search of a whole route, with any minima that the terrace's symmetry or an exchange of like atoms relates taken as one. DFT sized 2 routes, by a few steps of relaxation at new minima, and across the proposed modes of new saddles.", "zero_point_terms": "They are harmonic, from the vibrations of 9 atoms at and around the reacting bonds, with all the others held.", "warnings": "The optimiser's points go through the program's interface for dynamics, which can warn of a trajectory's energy whenever the search jumps to an unrelated structure. A real change of electronic state at a given structure shows against its single point, and is then listed as a doubt."}, "known_errors": ["This sort of step hasn't been checked against measurements. In a related check of 14 measured bonds of H, O, Cl and I atoms to metals, r²SCAN+rVV10 overbound by a mean 12% (28% in the four with a halogen), where RPBE erred by 5%.", "In 25 such steps whose site and path were searched again, from other seeds and harder, the barrier moved by a mean 0.09 eV (16%). It fell by 0.1 to 0.2 eV in four, and rose by 0.1 to 0.5 eV in six. ", "Energies are electronic ones, extrapolated to no smearing, with no zero-point, thermal or entropy terms and no spin–orbit coupling. They hold for this slab and coverage, and the slab's size wasn't varied for this case.", "The adatom stands for one that a step edge, an ion or earlier etching has supplied, and the cost of making it isn't included. Real metals often etch through a thicker reacted layer, or as dimers and trimers, which weren't calculated."], "doubts": ["The leaving molecule has an open shell, for which semilocal DFT without spin–orbit coupling is less sure. That bears only on the energies to the gas."], "reacting_bonds": {"mechanism_searched": "The adatom binds one more O, which may also stay bound to the terrace. The path ends at the adsorbed ReO₂, if that has a minimum, and the desorption is then given only as an energy.", "bonds_to_form": ["Re65–O67"], "bonds_free_to_break_or_stay": ["Re55–O67", "Re51–O67", "Re56–O67"]}, "outcome": "One saddle was found on the path. The step's largest rise is from the surface before the step to the products apart. The barrier counts from before a move of 2.7 Å to the path's start, whose own saddle wasn't located. At the path's end the new ligand is on 3 terrace atoms.", "values": [{"quantity": "barrier", "definition": "The energy of the saddle less that of the surface before the step. The path itself starts 0.10 eV above the latter, and no saddle between those two was converged.", "eV": {"r²SCAN+rVV10": 0.81, "rev-vdW-DF2": 0.73, "RPBE": 0.79}, "agreement": "The slab's 2 methods with dispersion span 0.08 eV, or 10% of r²SCAN+rVV10's value.", "zero_point_term_to_add_eV": {"r²SCAN+rVV10": -0.01}}, {"quantity": "reverse barrier", "definition": "The energy of the saddle less that of the path's end.", "eV": {"r²SCAN+rVV10": 0.35, "rev-vdW-DF2": 0.31, "RPBE": 0.25}, "agreement": "The slab's 2 methods with dispersion span 0.04 eV, or 11% of r²SCAN+rVV10's value.", "zero_point_term_to_add_eV": {"r²SCAN+rVV10": -0.01}}, {"quantity": "largest rise", "definition": "Each method's own largest rise from one state to a later one, between the reactants and the products, among the states that it calculated. In r²SCAN+rVV10 it's from the surface before the step to the products apart.", "eV": {"r²SCAN+rVV10": 5.93, "rev-vdW-DF2": 5.72, "RPBE": 4.48}, "agreement": "The slab's 2 methods with dispersion span 0.21 eV, or 4% of r²SCAN+rVV10's value.", "zero_point_term_to_add_eV": {"r²SCAN+rVV10": -0.04}}, {"quantity": "reaction energy", "definition": "The energy of the products apart less that of the surface before the step. It's negative where the step releases energy. The surface after was relaxed from this path's end, and may not be in its lowest form.", "eV": {"r²SCAN+rVV10": 5.93, "rev-vdW-DF2": 5.72, "RPBE": 4.48}, "agreement": "The slab's 2 methods with dispersion agree on the sign, and span 0.21 eV, or 4% of r²SCAN+rVV10's value. RPBE, without dispersion, has the same sign as r²SCAN+rVV10.", "zero_point_term_to_add_eV": {"r²SCAN+rVV10": -0.04}}, {"quantity": "reaction energy before anything leaves", "definition": "The energy of the path's end less that of the surface before the step. The path's end may not be the adsorbed product's lowest form.", "eV": {"r²SCAN+rVV10": 0.45, "rev-vdW-DF2": 0.42, "RPBE": 0.53}, "agreement": "The slab's 2 methods with dispersion agree on the sign, and span 0.03 eV, or 7% of r²SCAN+rVV10's value. RPBE, without dispersion, has the same sign as r²SCAN+rVV10.", "zero_point_term_to_add_eV": {"r²SCAN+rVV10": 0.0}}, {"quantity": "desorption energy of what leaves", "definition": "The energy of the products apart less that of the path's end. It includes the surface's relaxation afterwards, and no barrier to it was searched for. The path's end may not be the adsorbed product's lowest form.", "eV": {"r²SCAN+rVV10": 5.47, "rev-vdW-DF2": 5.31, "RPBE": 3.95}, "agreement": "The slab's 2 methods with dispersion agree on the sign, and span 0.16 eV, or 3% of r²SCAN+rVV10's value. RPBE, without dispersion, has the same sign as r²SCAN+rVV10.", "zero_point_term_to_add_eV": {"r²SCAN+rVV10": -0.03}}, {"quantity": "reaction energy to the lowest adsorbed product found", "definition": "The energy of the lowest adsorbed product of a separate search, to which no path was calculated, less that of the surface before the step. In it the adatom is on 4 terrace atoms, and has O at 1.83 Å (on 1 terrace atom) and O at 1.87 Å (on 1 terrace atom).", "eV": {"r²SCAN+rVV10": -0.06, "rev-vdW-DF2": -0.09, "RPBE": -0.05}, "agreement": "The slab's 2 methods with dispersion agree on the sign, and span 0.03 eV. RPBE, without dispersion, has the same sign as r²SCAN+rVV10."}, {"quantity": "desorption energy from the lowest adsorbed product found", "definition": "The energy of the products apart less that of this adsorbed product. No barrier to it was searched for.", "eV": {"r²SCAN+rVV10": 5.98, "rev-vdW-DF2": 5.81, "RPBE": 4.52}, "agreement": "The slab's 2 methods with dispersion agree on the sign, and span 0.17 eV, or 3% of r²SCAN+rVV10's value. RPBE, without dispersion, has the same sign as r²SCAN+rVV10."}], "rate_constants": {"about": "log₁₀ of rates in s⁻¹ over one saddle at one site, by harmonic transition-state theory. Each takes its method's energies, and r²SCAN+rVV10's quantum vibrations of the atoms that the zero-point terms cover, with those under 50 cm⁻¹ raised to that. The spread is that of the methods with dispersion. It isn't the whole error, since tunnelling, other paths, anharmonic motion and the other atoms' entropy are left out. None is given where a barrier is too low for the theory, or from a molecule that the method binds by under 3kT. They haven't been checked against measurements, and aren't rates of growth or etching.", "tables": [{"of": "From the surface before the step over the saddle. The products lie above this saddle, so the whole step can be far slower.", "rates": [{"celsius": 25, "log10_per_second": {"r²SCAN+rVV10": -1.4, "rev-vdW-DF2": -0.1, "RPBE": -1.1}, "spread_in_decades": 1.3}, {"celsius": 250, "log10_per_second": {"r²SCAN+rVV10": 4.4, "rev-vdW-DF2": 5.2, "RPBE": 4.6}, "spread_in_decades": 0.8}, {"celsius": 600, "log10_per_second": {"r²SCAN+rVV10": 7.5, "rev-vdW-DF2": 8.0, "RPBE": 7.6}, "spread_in_decades": 0.5}]}, {"of": "Backwards from the path's end over the saddle.", "rates": [{"celsius": 25, "log10_per_second": {"r²SCAN+rVV10": 6.5, "rev-vdW-DF2": 7.3, "RPBE": 8.2}, "spread_in_decades": 0.8}, {"celsius": 250, "log10_per_second": {"r²SCAN+rVV10": 9.1, "rev-vdW-DF2": 9.5, "RPBE": 10.1}, "spread_in_decades": 0.4}, {"celsius": 600, "log10_per_second": {"r²SCAN+rVV10": 10.5, "rev-vdW-DF2": 10.7, "RPBE": 11.0}, "spread_in_decades": 0.2}]}]}, "states": {"about": "All of these are r²SCAN+rVV10's, unless a key names another method. An atom's number is its place in the cell, and a bonded neighbour is any atom within about 1.3 times the sum of the covalent radii, which at a saddle can be a mere contact. Energies count from the surface before the step, with any arriving gas far away. An imaginary wavenumber is from DFT's curvature along a direction that the optimiser's model gave, so its size is a lower limit. Atoms' moments are Hirshfeld's. Where a molecule has no bound empty level, its LUMO is a state of its box. A d band's centre is taken from 10 eV below the Fermi level to 5 eV above. The dipole is the whole cell's, and is positive where its positive end is on top.", "in_order": [{"state": "the surface before the step", "is": "a minimum", "energy_eV": 0.0, "lengths_Å": {"Re65–O67": 4.84, "Re55–O67": 4.3, "Re51–O67": 2.01, "Re56–O67": 3.43}, "bonded_neighbours_Å": {"Re51": "O67 2.01, 9 Re at 2.65 to 2.87", "Re55": "10 Re at 2.49 to 2.92", "Re56": "9 Re at 2.58 to 2.80", "Re65": "O66 1.71, Re54 2.48, Re50 2.49, Re55 2.49", "O67": "Re52 2.01, Re63 2.01, Re51 2.01"}, "bader_charges_e": {"Re51": 0.33, "Re55": -0.13, "Re56": -0.04, "Re65": 0.74, "O67": -1.05}, "work_function_eV": 5.9, "d_band_centres_from_the_fermi_level_eV": {"Re51": -0.85, "Re55": -0.75, "Re56": -0.73, "Re65": -0.57}, "dipole_e_Å": -0.35}, {"state": "the path's start", "is": "a minimum", "energy_eV": 0.1, "lengths_Å": {"Re65–O67": 4.26, "Re55–O67": 2.02, "Re51–O67": 2.01, "Re56–O67": 2.0}, "other_bonds_since_the_reactants": "Re49–Re65 formed, and Re52–O67, Re55–Re65 and Re63–O67 parted"}, {"state": "the saddle", "is": "a saddle", "energy_eV": 0.81, "lengths_Å": {"Re65–O67": 2.72, "Re55–O67": 2.07, "Re51–O67": 2.03, "Re56–O67": 2.05}, "angles_deg": {"Re55–O67–Re65": 64, "Re51–O67–Re65": 96, "Re56–O67–Re65": 149}, "imaginary_wavenumber_per_cm": 82, "bonded_neighbours_Å": {"Re51": "O67 2.03, 9 Re at 2.65 to 2.92", "Re55": "O67 2.07, 10 Re at 2.59 to 3.02", "Re56": "O67 2.05, 9 Re at 2.64 to 2.85", "Re65": "O66 1.71, Re50 2.45, Re54 2.54, Re55 2.59", "O67": "Re51 2.03, Re56 2.05, Re55 2.07"}, "bader_charges_e": {"Re51": 0.28, "Re55": 0.17, "Re56": 0.23, "Re65": 0.78, "O67": -1.09}, "work_function_eV": 5.45, "dipole_e_Å": -0.08, "other_bonds_since_the_reactants": "Re52–O67 and Re63–O67 parted"}, {"state": "the path's end", "is": "a minimum", "energy_eV": 0.45, "lengths_Å": {"Re65–O67": 2.09, "Re55–O67": 2.17, "Re51–O67": 2.07, "Re56–O67": 2.17}, "bonded_neighbours_Å": {"Re51": "O67 2.07, 10 Re at 2.66 to 3.07", "Re55": "O67 2.17, 10 Re at 2.45 to 3.02", "Re56": "O67 2.17, 9 Re at 2.64 to 2.83", "Re65": "O66 1.70, O67 2.09, Re50 2.44, Re55 2.45, Re54 3.06, Re51 3.07", "O67": "Re51 2.07, Re65 2.09, Re55 2.17, Re56 2.17"}, "bader_charges_e": {"Re51": 0.2, "Re55": 0.16, "Re56": 0.17, "Re65": 0.94, "O67": -1.13}, "work_function_eV": 5.26, "dipole_e_Å": 0.03, "other_bonds_since_the_reactants": "Re52–O67, Re54–Re65 and Re63–O67 parted"}, {"state": "the surface after the step", "is": "a minimum", "bonded_neighbours_Å": {"Re51": "9 Re at 2.63 to 2.75", "Re55": "9 Re at 2.63 to 2.75", "Re56": "9 Re at 2.63 to 2.75"}, "bader_charges_e": {"Re51": -0.08, "Re55": -0.08, "Re56": -0.08}, "work_function_eV": 5.12, "dipole_e_Å": 0.11}, {"state": "the leaving gas", "is": "a molecule of ReO₂", "lengths_Å": {"Re65–O67": 1.7}, "bonded_neighbours_Å": {"Re65": "O66 1.70, O67 1.70", "O67": "Re65 1.70"}, "bader_charges_e": {"Re65": 1.7, "O67": -0.85}, "moments_muB": {"molecule": 3.0, "Re65": 2.82}, "homo_lumo_gap_eV": {"r²SCAN+rVV10": 1.75}}]}, "structures": {"about": "Positions in Å of the reacting groups and the atoms that hold them, with the vacuum along +z. The minima and saddles are r²SCAN+rVV10's. The slab is periodic in its plane, so two bonded atoms may be printed a cell apart.", "the path's start": "Re49 1.39 0.71 12.69; Re50 -0.10 3.18 12.66; Re51 -1.41 5.54 12.65; Re54 2.82 3.22 12.67; Re55 1.44 5.54 12.67; Re56 0.01 8.01 12.65; Re65 1.35 2.41 14.53; O66 1.27 2.38 16.24; O67 0.00 6.38 13.81", "the saddle": "Re49 1.38 0.81 12.60; Re50 -0.09 3.06 12.69; Re51 -1.42 5.52 12.67; Re54 2.75 3.19 12.76; Re55 1.49 5.63 12.61; Re56 0.00 7.99 12.65; Re65 1.16 3.98 14.58; O66 1.59 3.05 15.94; O67 0.01 6.34 13.87", "the path's end": "Re49 1.37 0.79 12.61; Re50 -0.05 3.06 12.68; Re51 -1.45 5.53 12.69; Re54 2.75 3.17 12.67; Re55 1.51 5.65 12.63; Re56 -0.01 7.97 12.65; Re65 0.70 4.40 14.57; O66 1.62 3.51 15.70; O67 -0.04 6.28 14.01"}, "run_times": ["search for an adatom's site with the learned potential PET-MAD and D3(BJ), 2 runs (67 atoms): 417 to 495 s each on 16 vCPUs (AMD EPYC).", "r²SCAN+rVV10 relaxation, with the learned potential PET-MAD choosing the steps, 9 runs (64 to 67 atoms): 164 to 475 s each on 16 vCPUs (AMD EPYC, AMD EPYC 9755, Intel Xeon).", "r²SCAN+rVV10 single point, with a search for lower electronic states, 12 runs (64 to 67 atoms): 431 to 2,243 s each on 16 vCPUs (AMD EPYC, AMD EPYC 9755, Intel Xeon, Intel Xeon 6975P-C).", "r²SCAN+rVV10 relaxations of a molecule in the DFT code, from several shapes and spins (3 atoms): 1,753 s on 8 vCPUs (Intel Xeon).", "search for the step's paths with the learned potential PET-MAD and D3(BJ) (67 atoms): 791 s on 16 vCPUs (Intel Xeon).", "starts for a second search with the learned potential PET-MAD and D3(BJ) (67 atoms): 162 s on 8 vCPUs (Intel Xeon).", "searches for saddles and their ends with a learned potential, and not DFT, 6 runs (67 atoms): 45 to 156 s each on one shared H100.", "single points on a second search's paths with the learned potential PET-MAD and D3(BJ) (67 atoms): 40 s on 4 vCPUs (AMD EPYC).", "r²SCAN+rVV10 search for saddles and their ends in the DFT code, with the learned potential PET-MAD choosing the steps (67 atoms): 1,553 s on 16 vCPUs (AMD EPYC).", "r²SCAN+rVV10 relaxation of a molecule in the DFT code, with the learned potential PET-MAD choosing the steps, 2 runs (3 atoms): 80 to 86 s each on 8 vCPUs (Intel Xeon).", "r²SCAN+rVV10 single point of a molecule in the DFT code, with a search for lower electronic states, 2 runs (3 atoms): 106 to 132 s each on 8 vCPUs (Intel Xeon).", "rev-vdW-DF2 single point of a molecule in the DFT code, with a search for lower electronic states (3 atoms): 86 s on 8 vCPUs (Intel Xeon).", "RPBE single point of a molecule in the DFT code, with a search for lower electronic states (3 atoms): 56 s on 8 vCPUs (Intel Xeon).", "rev-vdW-DF2 single point, with a search for lower electronic states, 2 runs (67 atoms): 308 to 498 s each on 16 vCPUs (AMD EPYC 9755, Intel Xeon).", "RPBE single point, with a search for lower electronic states, 2 runs (67 atoms): 376 to 513 s each on 16 vCPUs (AMD EPYC 9755, Intel Xeon).", "rev-vdW-DF2 single points on 3 structures in the DFT code, with a search for lower electronic states (67 atoms): 1,480 s on 16 vCPUs (Intel Xeon).", "RPBE single points on 3 structures in the DFT code, with a search for lower electronic states (67 atoms): 1,741 s on 16 vCPUs (Intel Xeon).", "r²SCAN+rVV10 force constants by finite differences in the DFT code, 4 runs (64 to 67 atoms): 2,275 to 8,357 s each on 16 vCPUs (AMD EPYC 9755, Intel Xeon).", "r²SCAN+rVV10 force constants by finite differences in the DFT code (3 atoms): 402 s on 8 vCPUs (Intel Xeon).", "search for paths from an adatom's other sides with the learned potential PET-MAD and D3(BJ) (67 atoms): 270 s on 16 vCPUs (AMD EPYC).", "relaxations with a learned potential, and not DFT (67 atoms): 1 s on one shared H100.", "r²SCAN+rVV10 rough relaxation of a proposed saddle across its mode in the DFT code, with the learned potential PET-MAD choosing the steps, 5 runs (67 atoms): 129 to 206 s each on 16 vCPUs (AMD EPYC 9755, Intel Xeon 6975P-C).", "r²SCAN+rVV10 rough relaxation of a proposed minimum in the DFT code, with the learned potential PET-MAD choosing the steps, 2 runs (67 atoms): 163 to 197 s each on 16 vCPUs (AMD EPYC 9755, Intel Xeon 6975P-C)."]}